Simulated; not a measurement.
{"title": "I* + H* → HI(g), at two top atoms that face each other across a trough (Si–I and Ge–H) on otherwise H-covered Si(110)", "sort": "recombinative desorption", "process": "epitaxy on Si from the vapour, or its doping, pretreatment or contamination", "equation": "I* + H* → HI(g)", "surface": "H-covered Si(110): unreconstructed. Each dangling bond bears H, except at the reacting site. The site is two top atoms that face each other across a trough (Si and Ge), of which the first bears I and the second H. In the equation, * marks a group on the surface.", "series": [{"series": "recombinative desorption, as the reaction changes (crystal: Si; face: (110); cover of the other sites: H; site: two top atoms that face each other across a trough; site's atoms: Si and Ge)", "what_changes": "the reaction", "here": "I* + H* → HI(g), at two top atoms that face each other across a trough (Si–I and Ge–H)"}, {"series": "recombinative desorption, as the site changes (reaction: I* + H* → HI(g); crystal: Si; face: (110); cover of the other sites: H; site's atoms: Si and Ge)", "what_changes": "the site", "here": "at two top atoms that face each other across a trough (Si–I and Ge–H)"}, {"series": "recombinative desorption, as the site's atoms change (reaction: I* + H* → HI(g); crystal: Si; face: (110); cover of the other sites: H; site: two top atoms that face each other across a trough)", "what_changes": "the site's atoms", "here": "at two top atoms that face each other across a trough (Si–I and Ge–H)"}], "method": {"slab": "The slab has 5 atomic layers, and was built at the bulk's r²SCAN+rVV10 lattice constants. Its lowest layer is held, as is the underside's ending of H. The top's reconstruction and cover were chosen, and weren't tested against others. For this record DFT relaxed all but the 24 held atoms of the slab's 84 (GeSi₅₉H₂₃I), in a periodic cell of 11.53 by 10.87 Å at 90° (1.25 nm²) that is 25 Å high.", "dft": "Plane-wave PAW DFT in our DFT code, with a cutoff of 510 eV (around which the plane waves fade out), a 2×2 mesh of k-points shifted from Γ by 0.5 and 0.5 of a step, Gaussian smearing of 0.02 eV and a dipole correction. Each gas is one molecule in a box, at the same cutoff. Structures were converged on r²SCAN+rVV10's own forces, to 0.03 eV/Å unless a doubt says otherwise, by our optimiser, in which a learned potential only chooses the next point. Each energy is then a single point with a search for lower electronic states, magnetic ones included. The values in HSE06-D3(BJ), rev-vdW-DF2 and RPBE are such single points on r²SCAN+rVV10's structures, and not those methods' own minima or saddles. RPBE has no dispersion term, so can put a state that dispersion binds, as it does a large adsorbed molecule, far too high.", "search": "Paths were searched with the potential PET-MAD (PET-MAD-S 1.6, learned from r²SCAN without spin), with D3(BJ) added. From 1 choice of reacting atoms it relaxed 80 poses with the bonds half made, tried to climb from 1 of them to saddles, and drove the bonds from 10 other starts, and found 10 paths, repeats included. One of the lowest paths was then tried in DFT. A lower path, or another reaction altogether, may exist.", "zero_point_terms": "They are harmonic, from the vibrations of 14 atoms at and around the reacting bonds, with all the others held. Each is for r²SCAN+rVV10's own states, and needn't suit a method whose value is between others."}, "known_errors": ["This sort of step missed our check against measurements. Against 6 measured barriers to the desorption of H₂ from Si, Ge and diamond, and of HCl and HBr from Ge, with zero-point terms added and the lowest of our mechanisms for each, r²SCAN+rVV10 was off by 0.33 eV on average (15% of their mean size), and too high in 4. On the same structures the error was 0.34 eV (15%) in HSE06-D3(BJ), 0.43 eV (19%) in rev-vdW-DF2, 0.49 eV (21%) in RPBE. Of 8 differences over 0.3 eV between those cases, r²SCAN+rVV10 had the right sign in 8, and was off by 0.63 eV (39%) on average. Most of the references rest on desorption peaks with an assumed prefactor, and are uncertain by about 15%. The largest misses, on diamond, are each for one mechanism. ", "In 94 random steps of this kind, a second search with two to four times the tries found a path more than 0.1 eV lower, or one with no barrier, in 6, where barriers averaged 1.0 eV. Six slower ones hadn't ended, and neither search can find a mechanism that wasn't among its routes.", "On our structures, mostly of non-metals, VASP's single points repeated 133 of r²SCAN+rVV10's barriers to 0.008 eV on average (1% of their mean size), and 159 reaction energies to 0.012 eV (1%). A finer k-mesh moved such values by under 0.01 eV on average (under 1%), and by 0.17 eV at most.", "Energies are electronic ones, extrapolated to no smearing, with no zero-point, thermal or entropy terms and no spin–orbit coupling. They hold for this slab and coverage, and the slab's size wasn't varied for this case."], "reacting_bonds": {"site_and_mechanism": "the two groups join and leave", "bonds_to_form": ["I83–H84"], "bonds_to_break": ["Ge8–H84"], "bonds_free_to_break_or_stay": ["Si5–I83"]}, "outcome": "No saddle was found. The atoms were dragged into the product's bonding, and fell out of it when they were let go. So as far as it was followed, the step needs only the rise to the products apart. The rest of the way to the gas wasn't calculated.", "values": [{"quantity": "rise with no saddle", "definition": "The energy of the products apart less that of the surface before the step. r²SCAN+rVV10 found no saddle on the way. The other methods didn't test for one.", "eV": {"r²SCAN+rVV10": 2.89, "HSE06-D3(BJ)": 3.06, "rev-vdW-DF2": 2.79, "RPBE": 2.24}, "agreement": "The slab's 3 methods with dispersion span 0.27 eV, or 9% of r²SCAN+rVV10's value.", "zero_point_term_to_add_eV": {"r²SCAN+rVV10": -0.09}}, {"quantity": "reaction energy", "definition": "The energy of the products apart less that of the surface before the step. It's negative where the step releases energy. The surface after is the lowest of 3 relaxed forms.", "eV": {"r²SCAN+rVV10": 2.89, "HSE06-D3(BJ)": 3.06, "rev-vdW-DF2": 2.79, "RPBE": 2.24}, "agreement": "The slab's 3 methods with dispersion agree on the sign, and span 0.27 eV, or 9% of r²SCAN+rVV10's value. RPBE, without dispersion, has the same sign as r²SCAN+rVV10.", "zero_point_term_to_add_eV": {"r²SCAN+rVV10": -0.09}}], "states": {"about": "All of these are r²SCAN+rVV10's, unless a key names another method. An atom's number is its place in the cell, and a bonded neighbour is any atom within about 1.3 times the sum of the covalent radii, which at a saddle can be a mere contact. Energies count from the surface before the step, with any arriving gas far away. Stiff vibrations are the harmonic ones above 1300 cm⁻¹, of the atoms around the reacting bonds alone. Bader's charges are left out where their basins were doubtful, and on a slab with covalent bonds between like atoms, where their signs can mislead. Löwdin's are on another scale, and are too positive by the electrons that their orbitals miss, as their mean shows. Atoms' moments are Hirshfeld's. A slab's gap and edges are those of the whole thin slab at its k-points, surface states and underside included, so they aren't the material's own. Those points omit Γ, so they can overstate even the slab's gap, and serve only to compare states. Where a molecule has no bound empty level, its LUMO is a state of its box. The dipole is the whole cell's, and is positive where its positive end is on top.", "in_order": [{"state": "the surface before the step", "is": "a minimum", "energy_eV": 0.0, "lengths_Å": {"I83–H84": 3.13, "Ge8–H84": 1.53, "Si5–I83": 2.49}, "stiff_vibrations_per_cm": [2090, 2151, 2152, 2158, 2162], "bonded_neighbours_Å": {"Si5": "Si3 2.34, Si2 2.34, Si17 2.36, I83 2.49", "Ge8": "H84 1.53, Si10 2.37, Si11 2.38, Si20 2.39", "I83": "Si5 2.49", "H84": "Ge8 1.53"}, "loewdin_charges_e": {"Si5": 0.18, "Ge8": 0.02, "I83": -0.11, "H84": -0.01, "mean of all atoms": 0.04}, "gap_eV": {"r²SCAN+rVV10": 2.06, "HSE06-D3(BJ)": 2.49}, "band_edges_from_the_vacuum_eV": {"r²SCAN+rVV10": {"highest_filled": -5.44, "lowest_empty": -3.39}, "HSE06-D3(BJ)": {"highest_filled": -5.68, "lowest_empty": -3.19}}, "dipole_e_Å": -0.11}, {"state": "the path's start", "is": "a minimum", "energy_eV": 0.0, "lengths_Å": {"I83–H84": 3.13, "Ge8–H84": 1.53, "Si5–I83": 2.49}}, {"state": "the path's end", "is": "no minimum, but the point to which the atoms were dragged", "energy_eV": 2.73, "lengths_Å": {"I83–H84": 1.62, "Ge8–H84": 3.69, "Si5–I83": 4.24}}, {"state": "the surface after the step", "is": "a minimum", "stiff_vibrations_per_cm": [2148, 2150, 2153, 2158], "bonded_neighbours_Å": {"Si5": "Si17 2.33, Si2 2.33, Si3 2.33", "Ge8": "Si11 2.37, Si10 2.37, Si20 2.37"}, "loewdin_charges_e": {"Si5": 0.02, "Ge8": -0.06, "mean of all atoms": 0.04}, "moments_muB": {"cell": 0.0, "Si5": -0.56, "Ge8": 0.53}, "gap_eV": {"r²SCAN+rVV10": 1.03, "HSE06-D3(BJ)": 1.41}, "band_edges_from_the_vacuum_eV": {"r²SCAN+rVV10": {"highest_filled": -5.07, "lowest_empty": -4.04}, "HSE06-D3(BJ)": {"highest_filled": -5.25, "lowest_empty": -3.83}}, "dipole_e_Å": -0.03}, {"state": "the leaving gas", "is": "a molecule of HI", "lengths_Å": {"I83–H84": 1.61}, "stiff_vibrations_per_cm": [2319], "bonded_neighbours_Å": {"I83": "H84 1.61", "H84": "I83 1.61"}, "loewdin_charges_e": {"I83": -0.04, "H84": 0.11, "mean of all atoms": 0.04}, "homo_lumo_gap_eV": {"r²SCAN+rVV10": 5.62, "HSE06-D3(BJ)": 6.2}}]}, "structures": {"about": "Positions in Å of the reacting groups and the atoms that hold them, with the vacuum along +z. The slab is periodic in its plane, so two bonded atoms may be printed a cell apart. The minima and saddles are r²SCAN+rVV10's.", "the path's start": "Si2 3.83 1.33 14.87; Si3 7.71 1.33 14.86; Si5 5.77 2.63 14.86; Ge8 3.83 6.85 14.92; Si10 1.88 8.20 14.88; Si11 5.80 8.18 14.91; Si17 5.77 4.09 13.01; Si20 3.84 5.44 12.99; I83 5.78 3.75 17.09; H84 3.77 5.96 16.17", "the surface after the step": "Si2 3.84 1.38 14.89; Si3 7.69 1.38 14.89; Si5 5.76 2.69 14.82; Ge8 3.85 6.81 14.88; Si10 1.90 8.15 14.90; Si11 5.80 8.16 14.90; Si17 5.77 4.08 12.96; Si20 3.84 5.42 12.96"}, "run_times": ["relaxations with the learned potential PET-MAD and D3(BJ) (84 atoms): 34 s on 8 vCPUs (Intel Xeon).", "search for the step's paths with the learned potential PET-MAD and D3(BJ) (84 atoms): 243 s on 16 vCPUs (AMD EPYC).", "r²SCAN+rVV10 relaxation in our DFT code, with the learned potential PET-MAD choosing the steps, 6 runs (82 to 84 atoms): 79 to 393 s each on 16 vCPUs (AMD EPYC, Intel Xeon).", "r²SCAN+rVV10 single point in our DFT code, with a search for lower electronic states, 9 runs (82 to 84 atoms): 51 to 396 s each on 16 vCPUs (AMD EPYC, Intel Xeon).", "r²SCAN+rVV10 search for saddles and their ends in our DFT code, with the learned potential PET-MAD choosing the steps (84 atoms): 3,165 s on 16 vCPUs (Intel Xeon).", "r²SCAN+rVV10 relaxation of a molecule in our DFT code, with the learned potential PET-MAD choosing the steps (2 atoms): 21 s on 8 vCPUs (Intel Xeon).", "r²SCAN+rVV10 single point of a molecule in our DFT code, with a search for lower electronic states (2 atoms): 16 s on 8 vCPUs (AMD EPYC 9755).", "rev-vdW-DF2 single point of a molecule in our DFT code, with a search for lower electronic states (2 atoms): 13 s on 8 vCPUs (AMD EPYC 9755).", "RPBE single point of a molecule in our DFT code, with a search for lower electronic states (2 atoms): 10 s on 8 vCPUs (Intel Xeon).", "HSE06-D3(BJ) single point of a molecule in our DFT code, with a search for lower electronic states (2 atoms): 21 s on 8 vCPUs (Intel Xeon).", "rev-vdW-DF2 single point in our DFT code, with a search for lower electronic states, 2 runs (82 to 84 atoms): 237 to 241 s each on 16 vCPUs (Intel Xeon).", "RPBE single point in our DFT code, with a search for lower electronic states, 2 runs (82 to 84 atoms): 42 to 66 s each on 16 vCPUs (AMD EPYC, Intel Xeon 6975P-C).", "HSE06-D3(BJ) single point in our DFT code, with a search for lower electronic states, 2 runs (82 to 84 atoms): 16 to 18 s each on one H100.", "r²SCAN+rVV10 force constants by finite differences in our DFT code, 2 runs (82 to 84 atoms): 955 to 1,766 s each on 16 vCPUs (AMD EPYC, Intel Xeon).", "r²SCAN+rVV10 force constants by finite differences in our DFT code (2 atoms): 39 s on 8 vCPUs (Intel Xeon)."]}